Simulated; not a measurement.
{"formula": "Ba2Cu", "space_group": "C2/m", "property": "relaxed structure and formation energy", "method": {"name": "r²SCAN", "program": "dft", "known_error": "On alloys and other crystals with few anions or none in our tests, it missed measured formation enthalpies by 0.05 eV per atom and volumes by 1.5% on average. Its competing phases and elements may have used any of our builds. Put on one zero, their energies agreed within 0.13 meV per atom in nine of ten, but about one magnetic run in fifty ended in another state."}, "notes": ["The hull is built from a list of measured and predicted phases of these elements, in the same method. Most of those were relaxed by a learned potential and then loosely by DFT, which in a few left the potential's cell as it was.", "In our tests the cohesive energies of 22 transition metals missed by 0.4 eV per atom on average, and a compound carries its elements' errors in proportion.", "The states at the Fermi level are averaged over about 0.1 eV.", "A label such as Ba1 counts that element's sites, in the structure's order.", "The formation energy is relative to bcc Ba and fcc Cu."], "caution": "Some of these results are doubtful; see the notes after them.", "structure": {"cell": {"a": 15.134, "b": 4.442, "c": 10.145, "beta": 130.25}, "sites": [["Ba", "4i", 0.085, 0, 0.4009], ["Ba", "4i", 0.3262, 0, 0.9219], ["Cu", "4i", 0.4047, 0, 0.3475]], "relaxed_in": "r²SCAN", "before_relaxation": {"source": "a guess, made by putting other elements into a known structure and scaling its cell", "space_group": "C2/m", "cell": {"a": 14.695, "b": 4.503, "c": 9.832, "beta": 126.33}, "sites": [["Ba", "4i", 0.0818, 0, 0.3781], ["Ba", "4i", 0.3271, 0, 0.918], ["Cu", "4i", 0.3841, 0, 0.3252]]}}, "values": {"formation_energy_eV_per_atom": 0.03, "energy_above_hull_meV_per_atom": 56, "cohesive_energy_eV_per_atom": 2.63, "band_gap_eV": 0.0, "states_at_fermi_level_per_eV_per_atom": 0.93, "unenhanced_sommerfeld_coefficient_mJ_per_K2_per_mol_of_atoms": 2.19, "density_g_per_cm3": 4.32, "volume_Å3_per_atom": 43.38, "magnetic_order": "ferromagnetic", "kind_of_order_is_decided_in_this_method": false, "net_moment_μB_per_formula_unit": 0.17, "dimensions_of_bonding": 3, "is_polar": false, "nearest_neighbours_Å": {"Cu–Cu": 2.52, "Ba–Cu": 3.28}, "neighbours": {"Ba1": "4 Cu (2 at 3.28 and 2 at 3.31 Å) and 6 Ba at 4.04 to 4.44 Å", "Ba2": "3 Cu (2 at 3.50 and 1 at 3.66 Å) and 8 Ba at 4.04 to 4.44 Å", "Cu": "1 Cu at 2.52 Å and 7 Ba at 3.28 to 3.66 Å"}, "energy_above_that_mixture_meV_per_atom": 56}, "notes_on_the_results": {"notes": ["DFT reaches this structure both by itself and after a learned potential has taken the relaxation's first steps. No distortion of lower symmetry was looked for, except any that an order of spins or orbitals brings, so the crystal may be unstable against one.", "Another structure of this formula, one built by analogy with a form of Ca₂Cu, in space group Pnma, lies 42 meV per atom below the crystal. That structure has a formation energy of −0.013 eV per atom and 45.7 Å³ per atom, and is listed with 12 atoms in its primitive cell. On its own mesh of k-points, that structure's gap is zero in r²SCAN.", "The magnetic order is undecided, since no order with opposed spins was tried. DFT often gives a metal weak moments that the real one lacks, so this one's may not be real."]}, "run_times": {"relaxation_and_ground_state": ["The learned potential PET-MAD, first guess at the structure, which DFT may not use (6 atoms): 12 s on 4 vCPUs (AMD EPYC).", "r²SCAN single point, 6 runs (6 atoms): from 17 s to 37 s (both of those: 135 k-points, spin-polarised, light settings) on 4 vCPUs, summing to 2.5 min.", "r²SCAN relaxation, 6 runs (6 atoms): from 14 s (135 k-points, 7 steps) to 2.0 min (135 k-points, spin-polarised, 10 steps) on 16 vCPUs, summing to 4.8 min.", "r²SCAN relaxation (6 atoms, 60 k-points, 5 steps): 15 s on 4 vCPUs (Intel Xeon).", "r²SCAN single point with band energies (6 atoms, 375 k-points, bands at 270 k-points, spin-polarised): 58 s on 16 vCPUs (Intel Xeon).", "Together these used 1.7 vCPU-hours."]}}